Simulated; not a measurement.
{"title": "Selective deposition: binding and first reactions of Hf(NEtMe)₄ [tetrakis(ethylmethylamido)hafnium] on dried amorphous SiO₂, with strained, exposed Si and 1.4 free OH per nm²", "notation": "A star marks what is bound to the surface. NEtMe is ethylmethylamido.", "series": [{"series": "Selective deposition: Hf(NEtMe)₄ [tetrakis(ethylmethylamido)hafnium] on each surface", "what_changes": "the surface"}, {"series": "Selective deposition: each precursor on dried amorphous SiO₂, with strained, exposed Si and 1.4 free OH per nm²", "what_changes": "the precursor"}], "method": {"slab": "The slab was cut from a glass that the learned potential PET-MAD-S 1.6 quenched from the melt, and that r²SCAN+rVV10 relaxed to zero stress. Its lower part is held, and the cut bonds there are capped with H or OH. That potential chose which silanols to condense, and annealed the top, and r²SCAN+rVV10 then chose among several forms. For this record DFT relaxed all but the 34 held atoms of the slab's 95 (Si₂₉H₈O₅₈), in a periodic cell of 12.05 by 12.04 Å at 91° (1.45 nm²) that is 32.5 Å high.", "dft": "Plane-wave PAW DFT, with a cutoff of 540 eV (around which the plane waves fade out), the Γ point alone, Gaussian smearing of 0.01 eV and a dipole correction. Each gas is one molecule in a box, at the same cutoff. Structures were converged on r²SCAN+rVV10's own forces, to 0.03 eV/Å unless a doubt says otherwise, by our optimiser, in which a learned potential only chooses the next point. Each energy is then a single point with a search for lower electronic states, magnetic ones included. The values in HSE06-D3(BJ), optB88-vdW, rev-vdW-DF2 and ωB97M-V are such single points on r²SCAN+rVV10's structures, and not those methods' own minima or saddles.", "search_for_poses": "Poses of the whole molecule were proposed by the learned potential PET-MAD-S 1.6.0 and another learned potential, from 240 starts and by brief heating. DFT relaxed 6 of the lowest. The bound state is the lowest that stayed whole, of those and of the reactions' own starts, and a lower one may exist.", "search_for_reactions": "The sorts of reaction were chosen by rule, from the molecule's groups and the face's sites. Each was searched with the potential PET-MAD (PET-MAD-S 1.6, learned from r²SCAN without spin), with D3(BJ) added, from many docked starts at a few sites of each kind and from the lowest poses, by climbing from half-made bonds and by driving them. A second search with a learned potential proposed further paths. DFT followed the likeliest paths of the likeliest sorts, going by their tops and by how firmly their products are held. A product is its own path's, and a lower one may lie at another site. No barrier was searched for between the gas, the bound state and a path's own start. A lower path, or another reaction altogether, may exist.", "warnings": "The optimiser's points go through the program's interface for dynamics, which can warn of a trajectory's energy whenever the search jumps to an unrelated structure. A real change of electronic state at a given structure shows against its single point, and is then listed as a doubt.", "states": "All of these are r²SCAN+rVV10's, unless a key names another method. An atom's number is its place in the cell, and a bonded neighbour is any atom within about 1.3 times the sum of the covalent radii, which at a saddle can be a mere contact. Energies count from the surface before the step, with any arriving gas far away. An imaginary wavenumber is from DFT's curvature along a direction that the optimiser's model gave, so its size is a lower limit. A slab's gap and edges are those of the whole thin slab at its k-points, surface states and underside included, so they aren't the material's own. Where a molecule has no bound empty level, its LUMO is a state of its box. The dipole is the whole cell's, and is positive where its positive end is on top. Positions are those of the molecule and the atoms that hold it, with the vacuum along +z."}, "known_errors": ["This method's transition states missed our check against measurements: r²SCAN+rVV10 put 18 of 19, mostly of small molecules on silicon and metals, lower against the gas than experiments do, and was off by 0.38 eV on average (76% of their mean size, or 3.7 decades in a rate at 250 °C), and rev-vdW-DF2 by 0.30 eV (59%). A second check judged r²SCAN+rVV10's mean errors by pass marks that we fixed beforehand. Its measurements are mostly of small molecules, and its desorptions mostly of weakly bound ones, near 200 K. The 55 free-energy barriers to desorption from metals were 22% off, mostly too high, which passes, but is no better than guessing one value for all (rev-vdW-DF2 was 30% off, mostly too low, and misses). Without Au and Ag r²SCAN+rVV10's error is 32%, which would miss. The 31 on bare oxides and graphite were 18% off, which passes (rev-vdW-DF2 was 29% off, and misses). The 20 prefactors of desorption were 1.5 decades off, mostly too high, which only just passes, but is no better than guessing one value for all. The 16 free-energy barriers to a first reaction on metals were 26% off, mostly too low, which misses (rev-vdW-DF2 was 26% off, mostly too low, and misses). The 14 free-energy barriers to a layer's decomposition on metals were 51% off, mostly too high, which misses, and is no better than guessing one value for all (rev-vdW-DF2 was 50% off, and misses). The worst was four times too high, in a perfect layer that left its fragments no free site, and 3 more layers gave no value. The 10 chances that a precursor reacts at a collision were 4.2 decades off, too high in 8, which misses, and is no better than guessing one value for all (rev-vdW-DF2 was 4.0 decades off, too high in 8, and misses). About half of those references are our estimates from the dose that saturates a face, whereas the calculation is for its best site. The 12 chances that H₂ or CH₄ reacts at a collision with a metal were 1.6 decades off, too high in 12, which passes (rev-vdW-DF2 was 1.0 decades off, too high in 10, and passes). The 43 full layers' densities were 27% off, which misses. On metals the outcome was right for 42 of 43 molecules that react on heating, and 18 of 27 that leave whole, which misses. Another 5 of its slowest cases hadn't ended. No rate was checked for a precursor of Mo, Ru or Hf, on a native oxide, or for any precursor on a layer.", "In r²SCAN+rVV10, 39 bound states moved by 0.02 eV on average (1% of the binding), and by 0.2 eV at most. The tops of 34 fastest reactions moved by 0.11 eV (11% of the barrier): four were lower by 0.1 to 0.5 eV, and three were higher, the worst by 0.8 and 1.2 eV. Once a slower reaction's top fell by 0.5 eV, which made it the fastest. Both searches share their potentials and their rules for sites, so they can miss the same path.", "Outside the rates, energies are electronic ones, extrapolated to no smearing, with no zero-point, thermal or entropy terms and no spin–orbit coupling. They hold for this slab and coverage, and the slab's size wasn't varied for this case.", "The face is one ideal slab, without steps, defects or impurities other than any that its description names, and it carries one such molecule in each cell.", "These are calculated steps on ideal slabs, and no forecast of whether or where a film grows, even where the methods agree. A rule that we built on such steps called 22 of 50 published cases of selective deposition rightly (44%), where always saying “no selectivity” gets 25.", "The dried SiO₂ slab isn't in its lowest form. The values here count from the slab as it was prepared, unless they say otherwise."], "doubts": ["This is one patch of 1.5 nm² of one glass, whose sites differ from each other and from other patches'. It has strained small rings, and hollows about 5 Å deep. Its two silanols are a vicinal pair, with no hydrogen bond. One top Si is strongly flattened, and may be unusually reactive."], "binding": {"value": {"quantity": "adsorption energy, which is negative where it binds. With its sign turned it's the barrier to desorption, if none lies in the way of adsorption", "eV": {"HSE06-D3(BJ)": -3.75, "optB88-vdW": -3.74, "rev-vdW-DF2": -3.34, "ωB97M-V": -3.89}}, "relaxed_poses_above_the_lowest_in_r²SCAN+rVV10_eV": "0.00 (it reacted), 0.52 (it reacted), 0.52 (it reacted), 1.13, 1.16, 2.06. These are the relaxations' own energies, before any search for a lower magnetic state.", "held_by": "1 bond between its Hf and the face's O and 2 bonds between its N and the face's Si", "shortest_distances_Å": {"its Hf to the face's O": 2.05, "its N to the face's Si": 1.84}, "its_most_stretched_bond": "Hf–N, by 17%", "states": {"the surface alone": {"bonded_neighbours_Å": {"Si71": "O65 1.65, O66 1.66, O78 1.67, O90 1.69", "O78": "Si74 1.64, Si71 1.67"}, "bader_charges_e": {"Si71": 3.31, "O78": -1.66}, "gap_eV": {"r²SCAN+rVV10": 5.8, "HSE06-D3(BJ)": 6.91}, "band_edges_from_the_vacuum_eV": {"r²SCAN+rVV10": {"highest_filled": -8.0, "lowest_empty": -2.2}, "HSE06-D3(BJ)": {"highest_filled": -8.93, "lowest_empty": -2.02}}, "dipole_e_Å": -0.41}, "the free molecule": {"bonded_neighbours_Å": {"Hf96": "N111 2.03, N99 2.04, N135 2.05, N123 2.05", "N123": "C124 1.45, C122 1.45, Hf96 2.05"}, "bader_charges_e": {"Hf96": 2.41, "N123": -1.27}, "homo_lumo_gap_eV": {"r²SCAN+rVV10": 4.32, "HSE06-D3(BJ)": 4.78}}, "the bound molecule": {"bonded_neighbours_Å": {"Si71": "O65 1.67, O90 1.70, O66 1.72, O78 1.95, N123 1.84", "O78": "Si74 1.68, Si71 1.95, Hf96 2.05", "Hf96": "N99 2.02, N111 2.02, N123 2.31, N135 2.39, O78 2.05", "N123": "C124 1.49, C122 1.50, Si71 1.84, Hf96 2.31"}, "bader_charges_e": {"Si71": 3.31, "O78": -1.55, "Hf96": 2.46, "N123": -1.45, "sum over the atoms from the gas": 0.02}, "gap_eV": {"r²SCAN+rVV10": 4.56, "HSE06-D3(BJ)": 5.24}, "dipole_e_Å": 0.89}}, "vibrations": {"method": "r²SCAN+rVV10, harmonic, with imaginary wavenumbers written as negative", "moving_atoms": "C12H32HfN4O2Si2", "zero_point_energy_less_the_reactants_eV": 0.24, "wavenumbers_per_cm": [3198, 3156, 3142, 3141, 3127, 3119, 3118, 3113, 3107, 3107, 3106, 3097, 3096, 3078, 3073, 3044, 3042, 3036, 3031, 3029, 3025, 3023, 3009, 3007, 2993, 2990, 2984, 2974, 2962, 2960, 2944, 2929, 1517, 1512, 1509, 1508, 1505, 1504, 1499, 1498, 1496, 1494, 1490, 1487, 1483, 1481, 1480, 1476, 1475, 1472, 1471, 1466, 1446, 1444, 1440, 1432, 1400, 1396, 1390, 1386, 1381, 1378, 1378, 1370, 1339, 1338, 1329, 1323, 1229, 1227, 1215, 1208, 1180, 1166, 1158, 1152, 1136, 1132, 1129, 1126, 1103, 1100, 1098, 1095, 1068, 1065, 1061, 1052, 1003, 997, 993, 990, 898, 890, 878, 873, 856, 815, 814, 808, 805, 803, 679, 641, 620, 598, 588, 583, 574, 540, 534, 514, 481, 468, 447, 427, 425, 416, 404, 388, 368, 336, 327, 327, 319, 299, 293, 287, 281, 270, 263, 251, 250, 233, 229, 226, 219, 216, 212, 210, 196, 192, 170, 159, 147, 143, 133, 126, 117, 107, 98, 94, 89, 82, 77, 63, 49, 41, 35]}, "positions_Å": "O65 10.20 1.35 13.49; O66 10.48 -1.06 13.91; Si71 9.46 0.21 14.47; Si74 7.24 2.74 14.88; O78 8.58 1.78 15.23; O90 7.94 -0.55 14.50; Hf96 8.42 1.36 17.24; C97 7.39 -0.56 20.68; C98 8.11 -0.62 19.34; N99 7.36 -0.04 18.22; C100 6.13 -0.75 17.96; H101 7.03 0.45 20.89; H102 6.53 -1.23 20.69; H103 8.06 -0.87 21.49; H104 8.36 -1.67 19.11; H105 9.08 -0.10 19.42; H106 5.66 -0.39 17.04; H107 6.30 -1.83 17.84; H108 5.40 -0.62 18.77; C109 11.69 3.67 18.59; C110 10.26 3.64 18.08; N111 9.47 2.49 18.54; C112 9.40 2.45 19.99; H113 12.25 2.79 18.27; H114 11.73 3.71 19.68; H115 12.19 4.56 18.21; H116 9.75 4.57 18.41; H117 10.26 3.67 16.99; H118 10.33 2.08 20.45; H119 8.59 1.80 20.33; H120 9.20 3.45 20.40; C121 9.34 -2.32 16.52; C122 10.40 -1.25 16.73; N123 10.07 0.11 16.21; C124 11.33 0.90 16.27; H125 9.25 -2.59 15.47; H126 8.36 -2.00 16.87; H127 9.64 -3.22 17.06; H128 10.61 -1.13 17.80; H129 11.33 -1.58 16.26; H130 11.16 1.93 15.96; H131 12.08 0.47 15.60; H132 11.72 0.88 17.29; C133 6.50 4.11 18.87; C134 6.85 4.16 17.39; N135 6.64 2.87 16.66; C136 5.26 2.42 16.98; H137 6.91 5.00 19.36; H138 6.93 3.23 19.36; H139 5.42 4.10 19.06; H140 7.89 4.45 17.28; H141 6.26 4.94 16.90; H142 4.57 3.26 16.82; H143 5.19 2.12 18.03; H144 4.96 1.60 16.35"}, "reactions": [{"sort": "scission of its Hf–NEtMe bond", "equation": "Hf(NEtMe)₄ → Hf(NEtMe)₃* + NEtMe*, with further changes of bonds, opening one of the face's Si–O bonds", "reacting_bonds": {"where_the_path's_search_began": "with the molecule's Hf brought to an O atom bonded to two Si, and its N to a Si atom bonded to four O, across the bond between those", "bonds_to_form": ["Hf96–O93", "N123–Si74"], "bonds_to_break": ["Hf96–N123", "O93–Si74"]}, "outcome": "No barrier was found along this path. DFT followed it downhill to the reacted state. It starts 2.83 eV below the reactants apart, with the gas's nearest atom 1.9 Å from one of the surface's. That took a rough scan of the bonds' lengths out of a shallow minimum, which rose by no more than 0.05 eV. The product has a lower form, which a learned potential found and DFT relaxed, and the way to it wasn't calculated. The reaction energy is that form's.", "doubts": ["Some of these results are doubtful; see the notes after them."], "values": [{"quantity": "reaction energy with all the products on the surface, from the reactants apart", "eV": {"r²SCAN+rVV10": -6.01, "HSE06-D3(BJ)": -6.1, "optB88-vdW": -6.07, "rev-vdW-DF2": -5.46, "ωB97M-V": -6.21}, "agreement": "The slab's 5 methods with dispersion agree on the sign, and span 0.75 eV, or 12% of r²SCAN+rVV10's value."}], "states": [{"state": "the path's start", "is": "a minimum", "energy_eV": -2.83, "lengths_Å": {"Hf96–O93": 3.23, "N123–Si74": 1.89, "Hf96–N123": 2.42, "O93–Si74": 1.78}, "bonded_neighbours_Å": {"Si74": "O78 1.68, O63 1.69, O77 1.76, O93 1.78, N123 1.89", "O93": "Si72 1.61, Si74 1.78", "Hf96": "N99 2.04, N111 2.05, N135 2.28, N123 2.42, O78 2.06, C112 2.83", "N123": "C124 1.48, C122 1.50, Si74 1.89, Hf96 2.42"}, "bader_charges_e": {"Si74": 3.3, "O93": -1.66, "Hf96": 2.48, "N123": -1.4, "sum over the atoms from the gas": 0.04}, "gap_eV": {"r²SCAN+rVV10": 4.19, "HSE06-D3(BJ)": 5.13}, "dipole_e_Å": 0.94, "other_bonds_since_the_reactants": "Si71–N135 and O78–Hf96 formed"}, {"state": "the path's end", "is": "a minimum", "energy_eV": -5.82, "lengths_Å": {"Hf96–O93": 2.0, "N123–Si74": 1.72, "O93–Si74": 3.42}, "bonded_neighbours_Å": {"Si74": "O78 1.59, O63 1.64, O77 1.64, N123 1.72", "O93": "Si72 1.62, Hf96 2.00", "Hf96": "O93 2.00, O78 2.04, N111 2.01, N99 2.13, N135 2.49", "N123": "C124 1.47, C122 1.48, Si74 1.72"}, "bader_charges_e": {"Si74": 3.31, "O93": -1.53, "Hf96": 2.58, "N123": -1.52, "sum over the atoms from the gas": -0.02}, "gap_eV": {"r²SCAN+rVV10": 3.99, "HSE06-D3(BJ)": 4.85}, "dipole_e_Å": 0.14, "other_bonds_since_the_reactants": "Si71–N135 and O78–Hf96 formed, and Si71–O78 and Hf96–N135 parted"}, {"state": "the settled product", "bonded_neighbours_Å": {"Si74": "O78 1.59, O63 1.64, O77 1.64, N123 1.72", "O93": "Si72 1.62, Hf96 1.99", "Hf96": "O93 1.99, O78 2.04, N111 2.01, N99 2.13, N135 2.48", "N123": "C124 1.47, C122 1.48, Si74 1.72"}, "bader_charges_e": {"Si74": 3.31, "O93": -1.53, "Hf96": 2.58, "N123": -1.52}, "gap_eV": {"r²SCAN+rVV10": 3.96, "HSE06-D3(BJ)": 4.83}, "dipole_e_Å": 0.14}], "positions_Å": {"the settled product": "O63 6.81 3.24 13.25; Si71 9.54 0.00 14.36; Si72 8.75 5.78 14.60; Si74 6.64 2.59 14.75; O77 5.83 1.18 14.52; O78 8.00 2.22 15.47; O93 9.55 4.39 14.85; Hf96 9.86 2.83 16.04; C97 13.48 2.12 18.14; C98 12.78 3.27 17.42; N99 11.98 2.91 16.24; C100 12.86 2.53 15.15; H101 12.78 1.47 18.65; H102 14.08 1.51 17.46; H103 14.16 2.52 18.89; H104 13.55 3.99 17.10; H105 12.15 3.81 18.12; H106 12.30 2.18 14.29; H107 13.48 3.38 14.83; H108 13.56 1.72 15.42; C109 9.48 5.75 18.79; C110 8.65 4.56 18.32; N111 9.47 3.41 17.92; C112 10.00 2.68 19.05; H113 10.08 5.51 19.67; H114 8.82 6.58 19.05; H115 10.15 6.08 17.99; H116 7.96 4.24 19.12; H117 8.04 4.87 17.48; H118 10.60 3.31 19.72; H119 10.64 1.86 18.72; H120 9.19 2.24 19.66; C121 3.94 5.43 15.89; C122 4.46 4.22 15.12; N123 5.72 3.70 15.68; C124 5.60 3.34 17.10; H125 4.67 6.24 15.88; H126 3.71 5.19 16.92; H127 3.03 5.79 15.43; H128 3.70 3.43 15.13; H129 4.64 4.49 14.08; H130 5.54 4.23 17.73; H131 6.48 2.77 17.41; H132 4.71 2.73 17.28; C133 8.96 -1.68 17.18; C134 9.05 -0.16 17.08; N135 10.01 0.35 16.04; C136 11.37 -0.16 16.34; H137 8.15 -1.93 17.87; H138 9.87 -2.12 17.57; H139 8.73 -2.14 16.22; H140 9.38 0.25 18.04; H141 8.08 0.27 16.86; H142 11.41 -1.25 16.30; H143 11.66 0.18 17.33; H144 12.09 0.23 15.62"}, "notes_on_the_results": {"doubts": ["Its path starts from a shallow minimum 0.90 eV above the bound molecule in r²SCAN+rVV10, so a molecule that has settled needs at least that much.", "By the path's end, Si71–N135 and O78–Hf96 formed, and Si71–O78 and Hf96–N135 parted too. The energies include that."]}}, {"sort": "exchange of its NEtMe with the face's O–H", "equation": "O–H* + Hf(NEtMe)₄ → O–Hf(NEtMe)₃* + HNEtMe", "reacting_bonds": {"where_the_path's_search_began": "at an OH bonded to one Si, with that group's own hydrogen", "bonds_to_form": ["H95–N135", "Hf96–O94"], "bonds_to_break": ["O94–H95"], "bonds_free_to_break_or_stay": ["Hf96–N135"]}, "outcome": "No barrier was found along this path. DFT followed it downhill to the reacted state. It starts 0.37 eV below the reactants apart, with the gas's nearest atom 2.8 Å from one of the surface's.", "values": [{"quantity": "reaction energy with all the products on the surface, from the reactants apart", "eV": {"r²SCAN+rVV10": -2.28, "HSE06-D3(BJ)": -2.37, "optB88-vdW": -2.54, "rev-vdW-DF2": -2.04, "ωB97M-V": -2.45}, "agreement": "The slab's 5 methods with dispersion agree on the sign, and span 0.50 eV, or 22% of r²SCAN+rVV10's value."}, {"quantity": "reaction energy with the by-product in the gas, from the reactants apart", "eV": {"r²SCAN+rVV10": -1.71, "HSE06-D3(BJ)": -1.89, "optB88-vdW": -1.92, "rev-vdW-DF2": -1.58, "ωB97M-V": -1.8}, "agreement": "The slab's 5 methods with dispersion agree on the sign, and span 0.34 eV, or 20% of r²SCAN+rVV10's value."}, {"quantity": "desorption energy of the by-product, which includes the surface's relaxation afterwards, with no barrier searched for", "eV": {"r²SCAN+rVV10": 0.57, "HSE06-D3(BJ)": 0.48, "optB88-vdW": 0.62, "rev-vdW-DF2": 0.46, "ωB97M-V": 0.66}, "agreement": "The slab's 5 methods with dispersion agree on the sign, and span 0.20 eV, or 35% of r²SCAN+rVV10's value."}], "states": [{"state": "the path's end", "is": "a minimum", "energy_eV": -2.28, "lengths_Å": {"H95–N135": 1.02, "Hf96–O94": 2.11, "O94–H95": 2.19, "Hf96–N135": 2.43}, "bonded_neighbours_Å": {"O94": "Si79 1.58, Hf96 2.11", "H95": "N135 1.02", "Hf96": "N111 2.03, N99 2.04, N123 2.09, N135 2.43, O94 2.11", "N135": "H95 1.02, C136 1.48, C134 1.48, Hf96 2.43"}, "bader_charges_e": {"O94": -1.58, "H95": 0.39, "Hf96": 2.49, "N135": -1.11}, "gap_eV": {"r²SCAN+rVV10": 2.72, "HSE06-D3(BJ)": 3.57}, "dipole_e_Å": -0.44, "other_bonds_since_the_reactants": "O50–Si71 formed"}, {"state": "the surface after the step", "is": "a minimum", "lengths_Å": {"Hf96–O94": 1.98}, "bonded_neighbours_Å": {"O94": "Si79 1.59, Hf96 1.98", "Hf96": "O94 1.98, N99 2.01, N123 2.02, N111 2.03, C98 2.85"}, "bader_charges_e": {"O94": -1.54, "Hf96": 2.46}, "gap_eV": {"r²SCAN+rVV10": 2.84, "HSE06-D3(BJ)": 3.66}, "band_edges_from_the_vacuum_eV": {"r²SCAN+rVV10": {"highest_filled": -4.63, "lowest_empty": -1.79}, "HSE06-D3(BJ)": {"highest_filled": -5.24, "lowest_empty": -1.58}}, "dipole_e_Å": -0.09}]}], "rates": {"about": "Rates are by transition-state theory, from each named method's energies on r²SCAN+rVV10's structures, with a value for each temperature. The spread is the range of the methods' logarithms. rev-vdW-DF2 and optB88-vdW are close kin, so their agreement shows little. Gases are ideal, with their translation, rigid rotation, symmetry number and spin. Calculated vibrations are r²SCAN+rVV10's harmonic ones, of the whole molecule and of the surface's light atoms that it engages. A small imaginary one counts as real, and any under 50 cm⁻¹ is raised to that. Every site is taken to cover 0.2 nm², to match the calculated one, to ignore its neighbours and to trap each molecule that strikes it while it's empty. Desorption follows from that by detailed balance. “At once” marks a constant over kT/h, about 10¹³ s⁻¹, where this theory fails and no spread is given. A reaction's rate is how fast an unreacted site is converted for good, if that were its only reaction. A product can fall back until its by-product leaves, or until a further step uses it up, which is assumed to take a second. Only the time that a site spends unreacted is counted, so a rate can exceed that step's. A reaction with no barrier, whose product lies below the bound molecule, is taken straight from the gas, with no wait as that molecule, so its rate is an upper limit. The rate includes the wait for a molecule, so it can't exceed the collisions, and methods that all reach that limit may still differ on the barrier. Tunnelling, other conformers and a weakly bound molecule's free gliding are left out, so the spread isn't the whole error. These are single steps on an ideal face, and not rates of growth.", "celsius": [150, 250, 350, 450], "gas_pressure_Pa": 10, "log10_collisions_with_a_site_per_second": [4.1, 4.1, 4.0, 4.0], "the_whole_molecule": {"vibrations": "calculated", "entropy_of_adsorption_J_per_mol_K_at_250_C_and_1_bar": -309, "desorption": {"log10_prefactor_per_second_at_250_C": 24.0, "arrhenius_activation_energy_eV_at_250_C": {"r²SCAN+rVV10": 3.5, "rev-vdW-DF2": 3.12, "optB88-vdW": 3.51, "HSE06-D3(BJ)": 3.53, "ωB97M-V": 3.66}, "log10_rate_constant_per_second": {"r²SCAN+rVV10": [-0.4], "rev-vdW-DF2": [-13.1, -6.0, -1.2, 2.2], "optB88-vdW": [-17.8, -9.8, -4.4, -0.5], "HSE06-D3(BJ)": [-18.0, -10.0, -4.5, -0.6], "ωB97M-V": [-19.6, -11.3, -5.6, -1.6]}}, "log10_share_of_sites_taken_if_it_did_not_react": {"r²SCAN+rVV10": [0.0, 0.0, 0.0, 0.0], "rev-vdW-DF2": [0.0, 0.0, 0.0, 0.0], "optB88-vdW": [0.0, 0.0, 0.0, 0.0], "HSE06-D3(BJ)": [0.0, 0.0, 0.0, 0.0], "ωB97M-V": [0.0, 0.0, 0.0, 0.0], "spread": [0.0, 0.0, 0.0, 0.0]}}, "reactions": [{"equation": "Hf(NEtMe)₄ → Hf(NEtMe)₃* + NEtMe*, with further changes of bonds, opening one of the face's Si–O bonds", "note": "No barrier was found on the path to its product, so its rate is an upper limit.", "vibrations": "calculated", "log10_chance_that_a_colliding_molecule_reacts_before_it_leaves": {"r²SCAN+rVV10": [0.0, 0.0, 0.0, 0.0], "rev-vdW-DF2": [0.0, 0.0, 0.0, 0.0], "optB88-vdW": [0.0, 0.0, 0.0, 0.0], "HSE06-D3(BJ)": [0.0, 0.0, 0.0, 0.0], "ωB97M-V": [0.0, 0.0, 0.0, 0.0], "spread": [0.0, 0.0, 0.0, 0.0]}, "log10_rate_per_site_per_second_if_it_were_the_only_reaction": {"r²SCAN+rVV10": [4.1, 4.1, 4.0, 4.0], "rev-vdW-DF2": [4.1, 4.1, 4.0, 4.0], "optB88-vdW": [4.1, 4.1, 4.0, 4.0], "HSE06-D3(BJ)": [4.1, 4.1, 4.0, 4.0], "ωB97M-V": [4.1, 4.1, 4.0, 4.0], "spread": [0.0, 0.0, 0.0, 0.0]}}, {"equation": "O–H* + Hf(NEtMe)₄ → O–Hf(NEtMe)₃* + HNEtMe", "note": "No barrier was found on the path to its product.", "vibrations": "calculated", "log10_rate_per_site_per_second_if_it_were_the_only_reaction": {"r²SCAN+rVV10": [-1.2, 2.2, 3.9, 4.0], "rev-vdW-DF2": [0.6, 3.5, 4.0, 4.0], "optB88-vdW": [1.6, 3.9, 4.0, 4.0], "HSE06-D3(BJ)": [-0.4, 2.8, 4.0, 4.0], "ωB97M-V": [-1.4, 2.3, 3.9, 4.0], "spread": [3.0, 1.7, 0.1, 0.0]}}]}, "run_times": ["placing of the adsorbate's starts, by geometry alone: 7 s on 4 vCPUs (AMD EPYC).", "relaxations with a learned potential, and not DFT, 2 runs (144 atoms): 1 to 79 s each on one shared H100.", "anneals by molecular dynamics, and relaxations with a learned potential, and not DFT, 3 runs (131 to 144 atoms): 40 to 72 s each on one shared H100.", "search for poses with the learned potential PET-MAD-S 1.6.0 and D3 (144 atoms): 2,129 s on 16 vCPUs (AMD EPYC).", "r²SCAN+rVV10 relaxation, with the learned potential PET-MAD choosing the steps, 14 runs (95 to 144 atoms): 38 to 789 s each on 16 vCPUs (AMD EPYC, Intel Xeon).", "r²SCAN+rVV10 single point, with a search for lower electronic states, 14 runs (95 to 144 atoms): 44 to 325 s each on 16 vCPUs (AMD EPYC, Intel Xeon).", "r²SCAN+rVV10 relaxation of a molecule in the DFT code, with the learned potential PET-MAD choosing the steps (49 atoms): 53 s on 16 vCPUs (AMD EPYC).", "r²SCAN+rVV10 single point of a molecule in the DFT code, with a search for lower electronic states (49 atoms): 85 s on 16 vCPUs (AMD EPYC).", "search for the step's paths with the learned potential PET-MAD and D3(BJ), 2 runs (144 atoms): 8,428 to 10,703 s each on 16 vCPUs (AMD EPYC).", "first guesses at the step's saddles with the learned potential PET-MAD and D3(BJ), 2 runs (144 atoms): 946 to 1,032 s each on 16 vCPUs (AMD EPYC).", "searches for saddles and their ends with a learned potential, and not DFT, 6 runs (144 atoms): 31 to 414 s each on one shared H100.", "turning groups about their bonds, with no energies, 2 runs: 5 s each on 4 vCPUs (AMD EPYC).", "checks of the proposed structures with the learned potential PET-MAD and D3(BJ), 2 runs (144 atoms): 768 to 1,788 s each on 8 vCPUs (AMD EPYC).", "r²SCAN+rVV10 search for saddles and their ends in the DFT code, with the learned potential PET-MAD choosing the steps, 2 runs (144 atoms): 2,676 to 6,974 s each on 32 vCPUs (AMD EPYC, Intel Xeon).", "rev-vdW-DF2 single point, with a search for lower electronic states, 3 runs (95 to 144 atoms): 59 to 139 s each on 16 vCPUs (AMD EPYC, Intel Xeon).", "optB88-vdW single point, with a search for lower electronic states, 3 runs (95 to 144 atoms): 42 to 223 s each on 16 vCPUs (AMD EPYC, Intel Xeon).", "HSE06-D3(BJ) single point, with a search for lower electronic states, 3 runs (95 to 144 atoms): 133 to 723 s each on 16 vCPUs (AMD EPYC, Intel Xeon).", "a run of the DFT code that needed more memory, 2 runs (131 to 144 atoms): 897 to 919 s each on 16 vCPUs (AMD EPYC, Intel Xeon).", "ωB97M-V single point, with a search for lower electronic states (144 atoms): 1,043 s on 32 vCPUs (Intel Xeon).", "rev-vdW-DF2 single point of a molecule in the DFT code, with a search for lower electronic states (49 atoms): 31 s on 16 vCPUs (AMD EPYC).", "optB88-vdW single point of a molecule in the DFT code, with a search for lower electronic states (49 atoms): 30 s on 16 vCPUs (AMD EPYC).", "HSE06-D3(BJ) single point of a molecule in the DFT code, with a search for lower electronic states (49 atoms): 14 s on one H200.", "ωB97M-V single point of a molecule in the DFT code, with a search for lower electronic states (49 atoms): 20 s on one H200.", "ωB97M-V single point, with a search for lower electronic states, 2 runs (95 to 144 atoms): 569 to 1,583 s each on 16 vCPUs (AMD EPYC, Intel Xeon).", "rev-vdW-DF2 single points on 2 structures in the DFT code, with a search for lower electronic states, 2 runs (144 atoms): 307 to 492 s each on 16 vCPUs (Intel Xeon).", "optB88-vdW single points on 2 structures in the DFT code, with a search for lower electronic states, 2 runs (144 atoms): 202 to 581 s each on 16 vCPUs (AMD EPYC, Intel Xeon).", "HSE06-D3(BJ) single points on 2 structures in the DFT code, with a search for lower electronic states, 2 runs (144 atoms): 670 to 1,377 s each on 16 vCPUs (Intel Xeon).", "ωB97M-V single points on 2 structures in the DFT code, with a search for lower electronic states (144 atoms): 3,952 s on 16 vCPUs (Intel Xeon).", "r²SCAN+rVV10 relaxation of a molecule in the DFT code, with the learned potential PET-MAD choosing the steps (13 atoms): 38 s on 8 vCPUs (Intel Xeon).", "r²SCAN+rVV10 single point of a molecule in the DFT code, with a search for lower electronic states (13 atoms): 31 s on 8 vCPUs (Intel Xeon).", "rev-vdW-DF2 single point of a molecule in the DFT code, with a search for lower electronic states (13 atoms): 13 s on 8 vCPUs (AMD EPYC).", "optB88-vdW single point of a molecule in the DFT code, with a search for lower electronic states (13 atoms): 14 s on 8 vCPUs (AMD EPYC).", "HSE06-D3(BJ) single point of a molecule in the DFT code, with a search for lower electronic states (13 atoms): 17 s on 8 vCPUs (AMD EPYC).", "ωB97M-V single point of a molecule in the DFT code, with a search for lower electronic states (13 atoms): 46 s on 8 vCPUs (AMD EPYC).", "ωB97M-V single points on 2 structures in the DFT code, with a search for lower electronic states (144 atoms): 1,444 s on 32 vCPUs (AMD EPYC).", "r²SCAN+rVV10 force constants by finite differences in the DFT code, 20 runs (49 to 144 atoms): 101 to 3,678 s each on 16 vCPUs (AMD EPYC, Intel Xeon).", "r²SCAN+rVV10 force constants by finite differences in the DFT code (13 atoms): 577 s on 8 vCPUs (Intel Xeon).", "r²SCAN+rVV10 search for saddles and their ends in the DFT code, with the learned potential PET-MAD choosing the steps (144 atoms): 4,660 s on 16 vCPUs (Intel Xeon)."]}